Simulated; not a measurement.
{"subject": "Si₃Ge with B on 1.56% of the Ge sites (1.9×10²⁰ cm⁻³)", "series": ["Dopants on 1.56% of the Ge sites of Si₃Ge (1.9×10²⁰ cm⁻³)", "B on Ge in Si₃Ge"], "host": {"name": "Si₃Ge", "space_group": "P-4m2", "conventional_vectors_ang": {"a": [0.0, -3.886, 0.0], "b": [3.886, 0.0, 0.0], "c": [0.0, 0.0, 5.493]}, "about": "Its lattice was relaxed beforehand in our DFT code, with r²SCAN. It's an ordered model of an alloy whose real crystals are usually disordered.", "conduction_edge_at": "M", "valence_edge_at": "Γ"}, "cell": {"about": "One neutral dopant in a periodic cell with the undoped lattice, so the dopants form an ordered array, all of them substitutional, with no pairs, clusters or compensating defects. It doesn't show whether so much can be dissolved, or how much of it would be active in a real sample. In particular, one neutral dopant can't form a negative DX centre by taking another's electron.", "formula": "Ge63Si192B", "nearest_dopants_apart_ang": 19.0, "vectors_ang": [[0.0, 15.542, 10.985], [15.542, 0.0, -10.985], [0.0, 15.542, -10.985]]}, "structure": {"method": "r²SCAN in VASP 6.6.1 (our patched build), on a k-mesh of 3×3×3, through Γ, with our own optimiser. PBEsol first relaxed 6 starts with no symmetry in a cell of 64 atoms: the dopant on its site, with its neighbours moved out or in, with a bond broken in either of two ways, and shaken. r²SCAN then relaxed the lowest few there, each with the symmetry that it nearly had, and the best once more with no symmetry and a bond stretched. The lowest, and up to three others that might be lower at this concentration, were then relaxed in this cell. A form with less symmetry is taken only if it's lower by about 0.03 eV. In r²SCAN, a dopant whose valence differs from the replaced atom's began with a moment, and unless one is given lost it, or was lower without it. A hybrid's own relaxation, which wasn't run, might trap a carrier that this leaves free.", "site": "Ge site, beside 4 Si", "point_group": "-42m", "keeps_the_site's_symmetry": true, "dopant's_move_ang": 0.0, "bonds_ang": ["Si 2.085", "Si 2.085", "Si 2.085", "Si 2.085"], "the_replaced_atom's_bonds_ang": ["Si 2.396", "Si 2.396", "Si 2.396", "Si 2.396"], "atoms_near_the_dopant_ang": ["B 0.000 0.000 0.000", "Si 0.000 1.690 1.222", "Si -1.690 0.000 -1.222", "Si 1.690 0.000 -1.222", "Si 0.000 -1.690 1.222", "Si 1.891 1.906 2.682", "Si -1.906 -1.891 -2.682", "Si 1.906 -1.891 -2.682", "Si -1.906 1.891 -2.682", "Si 1.906 1.891 -2.682", "Si -1.891 -1.906 2.682", "Si 1.891 -1.906 2.682", "Si -1.891 1.906 2.682", "Ge 0.000 3.797 0.015", "Ge 3.797 0.000 -0.015", "Ge 0.000 -3.797 0.015", "Ge -3.797 0.000 -0.015"]}, "lattice_strain": {"method": "r²SCAN in VASP 6.6.1 (our patched build): the doped cell's stress, less the undoped cell's and corrected for the plane waves' cutoff and the forces left on its atoms, over the host's stiffness. This is the strain that would free the cell, to first order, averaged over the dopant's orientations. It includes the free carriers' own effect. The bands below are at the undoped lattice, and the gap's further change is the undoped host's under this strain, in r²SCAN.", "known_error": "Against measured lattices, for 17 dopants in Si, Ge, diamond, GaAs, GaSb and two oxides, the median error in the strain over the dopants' density was 0.25 Å³, or 9%, with every sign right, which passed our check. In those oxides, Nb's in SrTiO₃ was 1% too large, and Sn's in In₂O₃ 37% too small. It has no layered host.", "mean_linear_strain_percent": -0.134, "by_axis_percent": {"across c": -0.136, "along c": -0.128}, "linear_strain_over_the_dopants'_density_ang3": -7.09, "gap's_further_change_eV": -0.008}, "bands": {"method": "Each method is a self-consistent run in VASP 6.6.1 (our patched build) on the structure above, with a Gaussian smearing of 0.08 eV and no spin–orbit coupling. Our own script unfolds its orbitals by projecting them on the host's Bloch states. A doped cell's band edge is where most of the weight of the host's edge state has gone, so the dopant's own states may lie in the gap beyond it. Where the dopant splits degenerate states, an edge or valley is the mean of those that fold onto one k-point of the cell. Changes are from the same cell with no dopant, and an edge's own shift is against the mean potential at the cores of the host's atoms beyond the dopant's neighbours. A share on an atom is that of the weight within all the atoms' spheres. Carriers count as free where over half of their orbital (or 35%, if that gives a whole number of them) lies on the host's few states nearest the edge, or nearly all on its nearest dozen, and the edge itself holds some. Two filled orbitals that share one such state evenly count as one. The plane waves reach 330 eV, with the PAW files B_GW, Ge_GW and Si_GW. The undoped host's Fermi surface for that many carriers comes from fine k-meshes of its primitive cell, in the same method, at 0 K, and gives the rigid bands' values. The unfolded band's shift and slope at 4 pairs of k-points then give the values with the dopant, and those with the same carriers in a uniform background in its place. Those points lie away from the array's Bragg planes, on HSE06's surface for the nearest of 0.5, 1, 2 or 3 carriers in the cell. An ordered array also slows an orbital just by mixing in the host's states that it folds nearby, as a random alloy wouldn't. So the slope is divided by that which the same mixture of up to 14 of the nearest would have in the rigid bands. The Fermi level and the edges keep the array's repulsion between those states, except among nearly level ones, whose mean is taken. The optical mass is ne²/ε₀ωp², with ωp unscreened, so a measured plasma edge lies lower by about √ε∞. It has no enhancement by phonons. None of these functionals has the carriers' dynamical screening, which narrows a real doped crystal's gap, and only the hybrid has part of their exchange. The array folds host states near the valence edge onto each other, and the dopant's self-consistent potential mixes them. The scattering potential is the root-mean-square matrix element between those that first become nearly level, about 0.08 eV from the edge and 0.40 Å⁻¹ apart, times the cell's volume. Where a second band is nearly level at the same wavevector, the mean includes the element with it too, which may be zero by symmetry. In the Born approximation the rate of scattering between them goes as its square. It isn't a mobility, and says nothing of scattering between other states. It's left out where the dopant mixes them strongly with further levels.", "known_error": "The masses missed our check against measured plasma energies: for 10 pairs of host and dopant, HSE06's median error was 32%, and the meta-GGAs' 19 to 34%. In HSE06, Mo in In₂O₃ got no mass, and counts as a miss. P in Ge was within 1%, Sn in In₂O₃ about 10% too light, C in GaAs 45% too heavy, and Nb in SrTiO₃ 65% too light. Two labs' masses for Al in ZnO themselves differ by a factor of 1.8. The rise of the absorption edge, or of the Fermi level over the valence edge, missed our check: for 10 donors in oxides and GaN, HSE06's was always above the measured one, by a median of 0.24 eV, or 82%, and the meta-GGAs' by 0.23 to 0.29 eV. It had the right order in 39 of the 41 pairs of one lab's samples that differ by over 0.05 eV. The gap's narrowing by carriers missed our check: for Si in β-Ga₂O₃ and Zn in GaAs, HSE06 gave only about 12% of that inferred from measurements, and the meta-GGAs about 5%. In our tests on F in ZnO and Al in Si, a cutoff of 620 eV with finer grids moved the meta-GGAs' change of gap, Fermi level and mass by at most 1%. For Al in 54 atoms of Si, a finer k-mesh moved HSE06's by 3%, 1% and under 1%. The array's shape matters. For 147 dopants in two shapes of cell, scaled to one concentration, r²SCAN's change of gap differed by a median of 0.012 eV (28% of it), and for one in ten by over 0.04 eV, or more than its own size. Between two shapes of cell, for 120 donors and acceptors in r²SCAN, the dopant's effect on the Fermi level differed by a median of 0.006 eV (2% of its depth), and for one in ten by over 0.04 eV (9%). Its effect on the mass differed by under 4% of the mass for nine in ten.", "r²SCAN, a meta-GGA": {"k_mesh": "3×3×3, through Γ", "spin": "It was run without spin.", "outcome": "Each dopant gives 1 free hole to the host's valence band, or 1.9×10²⁰ cm⁻³.", "undoped_gap_eV": 0.553, "gap_change_eV": 0.001, "conduction_edge": {"shift_eV": 0.02, "weight_kept_percent": 99, "on_the_dopant_percent": 0.2}, "valence_edge": {"shift_eV": 0.02, "weight_kept_percent": 99, "on_the_dopant_percent": 0.7}, "next_valleys": [{"band": "conduction", "at": "0.33 of the way from Γ to Z", "from_the_edge_when_undoped_eV": 0.189, "change_eV": -0.006}], "free_holes": {"with_the_dopant": {"fermi_level_below_the_valence_edge_eV": 0.123, "fermi_level_below_the_conduction_edge_eV": 0.676, "optical_mass_in_electron_masses": 0.311, "unscreened_plasma_energy_eV": 0.915}, "undoped_in_a_uniform_background": {"gap_change_eV": 0.004, "fermi_level_below_the_valence_edge_eV": 0.124, "optical_mass_in_electron_masses": 0.308, "unscreened_plasma_energy_eV": 0.918}, "undoped_with_rigid_bands": {"fermi_level_below_the_valence_edge_eV": 0.124, "optical_mass_in_electron_masses": 0.308, "optical_mass_by_axis": {"across c": 0.31, "along c": 0.304}, "unscreened_plasma_energy_eV": 0.919, "states_at_the_fermi_level_per_eV_cm3": 2.6e+21}, "rigid_bands'_change_with_spin_orbit_coupling": {"fermi_level's_depth_eV": 0.035, "optical_mass_percent": 14}}, "band_at_the_fermi_surface": {"slope_over_the_undoped_band's": 0.99, "at_each_pair_of_k_points": [0.98, 0.99, 0.99, 0.99], "with_only_the_seven_nearest_put_down_to_the_array": 0.99, "with_the_array's_own_slowing": 0.99, "weight_kept_percent": 98, "on_the_dopant_percent": 0.8, "mostly_in_its_shell": "p", "on_the_replaced_atom_when_undoped_percent": 0.6}, "scattering_potential_for_holes_eV_ang3": 58.0}, "TASK, a meta-GGA made for band gaps": {"k_mesh": "3×3×3, through Γ", "spin": "It was run without spin.", "outcome": "Each dopant gives 1 free hole to the host's valence band, or 1.9×10²⁰ cm⁻³.", "undoped_gap_eV": 0.757, "gap_change_eV": -0.001, "conduction_edge": {"shift_eV": 0.022, "weight_kept_percent": 99, "on_the_dopant_percent": 0.2}, "valence_edge": {"shift_eV": 0.023, "weight_kept_percent": 99, "on_the_dopant_percent": 0.7}, "next_valleys": [{"band": "conduction", "at": "0.33 of the way from Γ to Z", "from_the_edge_when_undoped_eV": 0.254, "change_eV": -0.007}], "free_holes": {"with_the_dopant": {"fermi_level_below_the_valence_edge_eV": 0.137, "fermi_level_below_the_conduction_edge_eV": 0.892, "optical_mass_in_electron_masses": 0.282, "unscreened_plasma_energy_eV": 0.96}, "undoped_in_a_uniform_background": {"gap_change_eV": 0.004, "fermi_level_below_the_valence_edge_eV": 0.138, "optical_mass_in_electron_masses": 0.28, "unscreened_plasma_energy_eV": 0.964}, "undoped_with_rigid_bands": {"fermi_level_below_the_valence_edge_eV": 0.138, "optical_mass_in_electron_masses": 0.28, "optical_mass_by_axis": {"across c": 0.282, "along c": 0.276}, "unscreened_plasma_energy_eV": 0.964, "states_at_the_fermi_level_per_eV_cm3": 2.3e+21}}, "band_at_the_fermi_surface": {"slope_over_the_undoped_band's": 0.99, "at_each_pair_of_k_points": [0.99, 0.99, 0.99, 1.0], "with_only_the_seven_nearest_put_down_to_the_array": 0.99, "with_the_array's_own_slowing": 0.99, "weight_kept_percent": 98, "on_the_dopant_percent": 0.8, "mostly_in_its_shell": "p", "on_the_replaced_atom_when_undoped_percent": 0.6}, "scattering_potential_for_holes_eV_ang3": 71.0}, "LAK, a meta-GGA made for gaps and bonding": {"k_mesh": "3×3×3, through Γ", "spin": "It was run without spin.", "outcome": "Each dopant gives 1 free hole to the host's valence band, or 1.9×10²⁰ cm⁻³.", "undoped_gap_eV": 0.929, "gap_change_eV": -0.001, "conduction_edge": {"shift_eV": 0.021, "weight_kept_percent": 99, "on_the_dopant_percent": 0.2}, "valence_edge": {"shift_eV": 0.022, "weight_kept_percent": 99, "on_the_dopant_percent": 0.8}, "next_valleys": [{"band": "conduction", "at": "0.33 of the way from Γ to Z", "from_the_edge_when_undoped_eV": 0.156, "change_eV": -0.005}], "free_holes": {"with_the_dopant": {"fermi_level_below_the_valence_edge_eV": 0.118, "fermi_level_below_the_conduction_edge_eV": 1.046, "optical_mass_in_electron_masses": 0.324, "unscreened_plasma_energy_eV": 0.895}, "undoped_in_a_uniform_background": {"gap_change_eV": 0.004, "fermi_level_below_the_valence_edge_eV": 0.12, "optical_mass_in_electron_masses": 0.321, "unscreened_plasma_energy_eV": 0.899}, "undoped_with_rigid_bands": {"fermi_level_below_the_valence_edge_eV": 0.12, "optical_mass_in_electron_masses": 0.321, "optical_mass_by_axis": {"across c": 0.322, "along c": 0.318}, "unscreened_plasma_energy_eV": 0.899, "states_at_the_fermi_level_per_eV_cm3": 2.6e+21}}, "band_at_the_fermi_surface": {"slope_over_the_undoped_band's": 0.99, "at_each_pair_of_k_points": [0.98, 0.99, 0.99, 0.99], "with_only_the_seven_nearest_put_down_to_the_array": 0.99, "with_the_array's_own_slowing": 0.98, "weight_kept_percent": 97, "on_the_dopant_percent": 0.8, "mostly_in_its_shell": "p", "on_the_replaced_atom_when_undoped_percent": 0.5}, "scattering_potential_for_holes_eV_ang3": 68.0}, "no_result": {"HSE06": "It wasn't run in this cell."}, "agreement": "The methods agree on the number of free carriers. At the undoped lattice the gap changes by no more than 0.01 eV in r²SCAN, TASK and LAK. Against the rigid bands', the optical mass changes by no more than 8% in r²SCAN, TASK and LAK."}, "run_times": ["PBEsol relaxation of a doped cell in VASP, 6 runs (64 atoms): 268 to 491 s each on 8 vCPUs (AMD EPYC).", "r²SCAN relaxation of a doped cell in VASP (64 atoms): 919 s on 16 vCPUs (AMD EPYC).", "r²SCAN relaxation of a doped cell in VASP, 2 runs (64 to 256 atoms): 1,212 to 9,061 s each on 32 vCPUs (AMD EPYC, Intel Xeon).", "r²SCAN bands of the doped cell in VASP (256 atoms): 6,846 s on 32 vCPUs (Intel Xeon).", "r²SCAN bands of the undoped cell in VASP (256 atoms): 4,386 s on 32 vCPUs (AMD EPYC).", "r²SCAN bands of the undoped cell with carriers in a uniform background in VASP (256 atoms): 5,598 s on 32 vCPUs (AMD EPYC).", "TASK bands of the doped cell in VASP (256 atoms): 7,392 s on 32 vCPUs (AMD EPYC).", "TASK bands of the undoped cell in VASP (256 atoms): 4,530 s on 32 vCPUs (Intel Xeon).", "TASK bands of the undoped cell with carriers in a uniform background in VASP (256 atoms): 5,767 s on 32 vCPUs (AMD EPYC).", "LAK bands of the doped cell in VASP (256 atoms): 5,263 s on 32 vCPUs (Intel Xeon).", "LAK bands of the undoped cell in VASP (256 atoms): 6,159 s on 32 vCPUs (Intel Xeon).", "LAK bands of the undoped cell with carriers in a uniform background in VASP (256 atoms): 5,829 s on 32 vCPUs (Intel Xeon).", "r²SCAN stress of the doped cell in VASP (256 atoms): 8,964 s on 32 vCPUs (AMD EPYC).", "r²SCAN stress of the undoped cell in VASP (256 atoms): 7,650 s on 32 vCPUs (AMD EPYC)."]}